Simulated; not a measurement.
{"formula": "CrZn3", "space_group": "I4/mmm", "property": "Bader charges", "method": {"name": "r²SCAN, with Bader's analysis of the density", "program": "our DFT code", "known_error": "In our tests on over 100 crystals, our DFT code's and VASP's mean charges of an element differed by 0.01 e in the median, and by about 0.3 e at most, in perchlorates, where our DFT code's match a calculation with all the electrons."}, "notes": ["Sites are numbered by element in the order of the structure's list, and are given only where an element's atoms differ by 0.05 e or more.", "A Bader charge is not an oxidation state: in a salt it's usually smaller, and in an alloy it also counts how the atoms share the space.", "Our own script averages the atoms' charges, and gives any maximum of the density on a bond between two like atoms of a non-metal or metalloid to those atoms.", "Electrons between the atoms, as in an electride, count as an atom's unless the density has a maximum there.", "The remaining notes are on the crystal's structure and ground state.", "r²SCAN puts the magnetic metals Cr, Fe and Co too low in energy beside many of their compounds, so one that has been made can seem unstable, most of all where that element is among its competing phases.", "r²SCAN can give a metal moments that are too large, or that the real one lacks, and can choose the wrong order."], "caution": "The crystal's structure or ground state is in some doubt; see the notes after the results.", "structure": {"cell": {"a": 3.905, "c": 14.954}, "sites": [["Cr", "4e", 0, 0, 0.1225], ["Zn", "4c", 0, 0.5, 0], ["Zn", "4d", 0, 0.5, 0.25], ["Zn", "4e", 0, 0, 0.3707]], "relaxed_in": "r²SCAN", "starting_structure": "a calculated one from the Alexandria database"}, "values": {"mean_charges_e": {"Cr": 0.56, "Zn": -0.19}, "charges_of_unlike_sites_e": {"Zn1": -0.2, "Zn2": -0.2, "Zn3": -0.15}, "mean_basin_volumes_Å3": {"Cr": 12.8, "Zn": 14.7}}, "ground_state": {"method": "r²SCAN", "program": "our DFT code", "energy_above_hull_meV_per_atom": 80, "magnetic_order": "antiferromagnetic"}, "notes_on_the_results": {"notes": ["The remaining notes are on the crystal's structure and ground state.", "Another structure of this formula, one built by analogy with a form of MnZn₃, in space group P6_3/mmc, lies 15 meV per atom below the crystal."]}, "run_times": {"this_property": ["Our DFT code, r²SCAN single point with Bader charges (16 atoms, 392 k-points, spin-polarised): 25 s on 16 vCPUs (Intel Xeon)."]}}